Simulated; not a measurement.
{"formula": "Ta5Nb4In2", "space_group": "C2/m", "property": "Bader charges", "method": {"name": "r²SCAN, with Bader's analysis of the density", "program": "our DFT code", "known_error": "In our tests on over 100 crystals, our DFT code's and VASP's mean charges of an element differed by 0.01 e in the median, and by about 0.3 e at most, in perchlorates, where our DFT code's match a calculation with all the electrons."}, "notes": ["Sites are numbered by element in the order of the structure's list, and are given only where an element's atoms differ by 0.05 e or more.", "A Bader charge is not an oxidation state: in a salt it's usually smaller, and in an alloy it also counts how the atoms share the space.", "Our own script averages the atoms' charges, and gives any maximum of the density on a bond between two like atoms of a non-metal or metalloid to those atoms.", "Electrons between the atoms, as in an electride, count as an atom's unless the density has a maximum there.", "The values leave out spin–orbit coupling."], "values": {"mean_charges_e": {"Ta": 0.06, "Nb": 0.23, "In": -0.61}, "charges_of_unlike_sites_e": {"Nb1": 0.19, "Nb2": 0.27}, "mean_basin_volumes_Å3": {"Ta": 18.7, "Nb": 17.5, "In": 20.6}}, "structure": {"cell": {"a": 10.315, "b": 3.486, "c": 11.876, "beta": 106.51}, "sites": [["Ta", "2a", 0, 0, 0], ["Ta", "4i", 0.194, 0, 0.2761], ["Ta", "4i", 0.3609, 0, 0.5472], ["Nb", "4i", 0.0868, 0, 0.6296], ["Nb", "4i", 0.2831, 0, 0.9145], ["In", "4i", 0.4548, 0, 0.184]], "relaxed_in": "r²SCAN", "starting_structure": "a calculated one from the Alexandria database"}, "ground_state": {"method": "r²SCAN", "program": "our DFT code", "energy_above_hull_meV_per_atom": 79, "magnetic_order": "none"}, "run_times": {"this_property": ["Our DFT code, r²SCAN single point with Bader charges (11 atoms, 480 k-points): 25 s on 16 vCPUs (Intel Xeon)."]}}